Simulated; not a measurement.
{"formula": "Nb5Cr4Fe", "space_group": "P4/mmm", "property": "plasma frequency and Fermi velocity", "method": {"name": "r²SCAN", "program": "The DFT code and BoltzTraP2 26.3.1", "known_error": "In our tests on 28 metals, its plasma frequencies missed the measured ones by 13% in the median and were mostly too high, most of all in the magnets Fe and FeSn, at 1.7 and 2.6 times the measured."}, "notes": ["BoltzTraP2 interpolated the bands from 891 irreducible k-points. The sums over the Fermi surface are at 300 K, without spin–orbit coupling. The plasma frequency is Drude's, unscreened. All electrons are taken to have one mean free path λ, which isn't calculated. Correlations that make electrons heavier are left out.", "These are the figures of the magnetic order that is given, and can change much with that order.", "The remaining notes are on the crystal's structure and ground state.", "r²SCAN puts the magnetic metals Cr, Fe and Co too low in energy beside many of their compounds, so one that has been made can seem unstable, most of all where that element is among its competing phases.", "r²SCAN can give a metal moments that are too large, or that the real one lacks, and can choose the wrong order."], "values": {"plasma_frequency_eV": 5.06, "rms_fermi_velocity_1e5_m_per_s": 4.56, "resistivity_times_mean_free_path_1e-16_ohm_m2": 9.74, "lowest_plasma_frequency_eV": 4.11, "highest_plasma_frequency_eV": 5.47, "resistivity_times_mean_free_path_along_best_axis_1e-16_ohm_m2": 8.27, "resistivity_times_mean_free_path_along_worst_axis_1e-16_ohm_m2": 15.2, "spin_polarisation_of_current_percent": -12}, "structure": {"cell": {"a": 3.094, "c": 15.48}, "sites": [["Nb", "1a", 0, 0, 0], ["Nb", "2g", 0, 0, 0.2022], ["Nb", "2g", 0, 0, 0.4013], ["Cr", "2h", 0.5, 0.5, 0.1003], ["Cr", "2h", 0.5, 0.5, 0.3014], ["Fe", "1d", 0.5, 0.5, 0.5]], "relaxed_in": "r²SCAN", "starting_structure": "a guess, made by putting other elements into a known structure and scaling its cell"}, "ground_state": {"method": "r²SCAN", "program": "dft", "energy_above_hull_meV_per_atom": 144, "magnetic_order": "ferrimagnetic"}, "notes_on_the_results": {"notes": ["The plasma frequency is 5.47 eV in the ab plane and 4.11 along c, with a root mean square of 5.06.", "The resistivity times λ is 8.27 × 10⁻¹⁶ Ω m² in the ab plane and 15.2 along c, with a harmonic mean of 9.74.", "The mean plasma frequency is 3.35 eV for the majority spin and 3.79 eV for the minority spin, which add in squares. In these sums the two spins have 0.14 and 0.55 states per eV and atom, with root-mean-square velocities of 6.64 and 3.84 × 10⁵ m/s. With one relaxation time, the current's spin polarisation is 12%, in favour of the minority spin."]}, "run_times": {"this_property": ["r²SCAN single point with band energies, 8 runs (10 atoms, 576 k-points, spin-polarised): from 18 s (bands at 63 k-points) to 33 s (bands at 320 k-points) on 16 vCPUs (AMD EPYC), summing to 3.5 min.", "BoltzTraP2, band interpolation and Boltzmann transport, 4 runs (10 atoms, 21 bands): from 10 s (63 irreducible k-points) to 13 s (891 irreducible k-points) on 4 vCPUs (AMD EPYC), summing to 44 s.", "Together these used 60 vCPU-minutes."]}}